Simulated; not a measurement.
{"formula": "Pd7Ga2Sn", "space_group": "I4/mmm", "property": "Bader charges", "method": {"name": "r²SCAN, with Bader's analysis of the density", "program": "our DFT code", "known_error": "In our tests on over 100 crystals, our DFT code's and VASP's mean charges of an element differed by 0.01 e in the median, and by about 0.3 e at most, in perchlorates, where our DFT code's match a calculation with all the electrons."}, "notes": ["A Bader charge is not an oxidation state: in a salt it's usually smaller, and in an alloy it also counts how the atoms share the space.", "Our own script averages the atoms' charges, and gives any maximum of the density on a bond between two like atoms of a non-metal or metalloid to those atoms.", "Electrons between the atoms, as in an electride, count as an atom's unless the density has a maximum there.", "The values leave out spin–orbit coupling."], "structure": {"cell": {"a": 4.065, "c": 19.564}, "sites": [["Pd", "2a", 0, 0, 0], ["Pd", "4d", 0, 0.5, 0.25], ["Pd", "8g", 0, 0.5, 0.0994], ["Ga", "4e", 0, 0, 0.1747], ["Sn", "2b", 0, 0, 0.5]], "relaxed_in": "r²SCAN", "starting_structure": "a calculated one from the Alexandria database"}, "values": {"mean_charges_e": {"Pd": -0.3, "Ga": 0.63, "Sn": 0.87}, "mean_basin_volumes_Å3": {"Pd": 17.6, "Ga": 11.6, "Sn": 15.7}}, "ground_state": {"method": "r²SCAN", "program": "our DFT code", "energy_above_hull_meV_per_atom": 58, "magnetic_order": "none"}, "run_times": {"this_property": ["Our DFT code, r²SCAN single point with Bader charges (10 atoms, 576 k-points): 42 s on 4 vCPUs (Intel Xeon)."]}}